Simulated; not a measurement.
{"formula": "Ta4Mo", "space_group": "I4/mmm", "property": "electric field gradients and quadrupole couplings", "method": {"name": "r²SCAN", "program": "dft", "known_error": "In our tests on 74 crystals, 83 quadrupole couplings of various elements lay typically 10% from the measured ones, and within 25% four times in five, though small ones can be far off."}, "notes": ["The gradients are for atoms at rest. Vzz is the tensor's principal value of largest size. A coupling is the size of eQVzz/h, for the isotope's tabulated quadrupole moment Q (Stone, IAEA, INDC(NDS)-0833, 2021). A site's number counts its element's sites in the structure's order.", "Spin–orbit coupling is left out, which can move the gradients at and beside Ta. In our tests it moved some heavy elements' by next to nothing, and Bi's in Bi₂Se₃ by over half.", "The remaining notes are on the crystal's structure and ground state.", "Another structure of this formula, one from Alexandria in space group I4/m, lies 19 meV per atom below the crystal."], "caution": "Some of these results are doubtful; see the notes after them.", "structure": {"cell": {"a": 3.256, "c": 16.481}, "sites": [["Ta", "4e", 0, 0, 0.1993], ["Ta", "4e", 0, 0, 0.4047], ["Mo", "2a", 0, 0, 0]], "relaxed_in": "r²SCAN", "starting_structure": "a calculated one from the Alexandria database"}, "values": {"sites": {"Ta1": {"Vzz_1e21_V_per_m2": 4.47, "asymmetry": 0.0, "isotope": "181Ta", "quadrupole_coupling_size_MHz": 343, "highest_NQR_line_MHz": 73.4}, "Ta2": {"Vzz_1e21_V_per_m2": -0.13, "asymmetry": 0.0, "isotope": "181Ta", "quadrupole_coupling_size_MHz": 9.79, "highest_NQR_line_MHz": 2.1}, "Mo": {"Vzz_1e21_V_per_m2": -1.48, "asymmetry": 0.0, "Vzz_axis": "along c", "isotope": "95Mo", "quadrupole_coupling_size_MHz": 0.787, "highest_NQR_line_MHz": 0.236}}}, "ground_state": {"method": "r²SCAN", "program": "dft", "energy_above_hull_meV_per_atom": 20, "magnetic_order": "none"}, "notes_on_the_results": {"notes": ["By Löwdin's projections, Mo's d orbitals hold 5.43 electrons, and dxy + dx²−y² − (dxz + dyz)/2 − dz² is −0.01, with z along the axis of Vzz. These counts move charge from anions to cations, so they compare only between sites with like neighbours, and to about 0.03 electron. A positive imbalance makes Vzz more positive, but uneven p orbitals, which aren't counted, often outweigh it.", "At Ta1 and Ta2, a coarser mesh of k-points may change the gradient by up to a quarter, or by 0.04 × 10²¹ V/m² where it is small."]}, "run_times": {"this_property": ["r²SCAN single point with electric field gradients (5 atoms, 5,400 k-points): 9 s on 16 vCPUs (AMD EPYC).", "r²SCAN single point with electric field gradients (5 atoms, 2,304 k-points): 18 s on 4 vCPUs (AMD EPYC).", "r²SCAN single point (5 atoms, 1,125 k-points): 9 s on 4 vCPUs (AMD EPYC).", "Together these used 4.2 vCPU-minutes."]}}